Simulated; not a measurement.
{"formula": "Li2RuF6", "space_group": "P4_2/mnm", "property": "magnetic ground state among collinear orders", "method": {"name": "r²SCAN", "program": "dft", "known_error": "On insulators without a U in our tests, it told rightly whether a magnet has a net moment or is an antiferromagnet in 124 of 135, missed measured ordered moments by 0.4 μB on average, and gave an order to 9 of 22 that really have none. Its competing phases and elements may have used one too. Put on one zero, their energies agreed within 0.13 meV per atom in nine of ten, but about one magnetic run in fifty ended in another state."}, "notes": ["The moments are spins alone, and a site's is that within a sphere whose radius is about 0.4 of its atom's shortest bond. That holds only a third to three quarters of a 4d or 5d ion's spin.", "A label such as F1 counts that element's sites, in the structure's order."], "caution": "Some of these results are doubtful; see the notes after them.", "values": {"magnetic_order": "antiferromagnetic", "kind_of_order_is_decided_in_this_method": true, "net_moment_μB_per_formula_unit": 0.0, "site_moments_μB": {"Ru": [1.17, -1.17], "F1": [0.1, -0.1], "F2": [0.04, -0.04]}, "list_of_orders": [{"order": "the ground state's order (spins opposed in all of the Ru–Ru pairs at 4.60 Å and half at 5.61 Å)", "energy_meV_per_magnetic_atom": -1.2}, {"order": "spins opposed in half of the Ru–Ru pairs at 4.60 Å and half at 5.61 Å", "energy_meV_per_magnetic_atom": -0.9}, {"order": "spins opposed in none of the Ru–Ru pairs at 4.60 Å and all at 5.61 Å", "energy_meV_per_magnetic_atom": -0.5}, {"order": "spins opposed in none of the Ru–Ru pairs at 4.60 Å and half at 5.61 Å", "energy_meV_per_magnetic_atom": -0.3}, {"order": "parallel spins", "energy_meV_per_magnetic_atom": 0}]}, "structure": {"cell": {"a": 4.601, "c": 9.136}, "sites": [["Li", "4e", 0, 0, 0.3317], ["Ru", "2a", 0, 0, 0], ["F", "4f", 0.2907, 0.2907, 0], ["F", "8j", 0.3039, 0.3039, 0.3392]], "relaxed_in": "r²SCAN", "starting_structure": "a calculated one from the Materials Project"}, "ground_state": {"method": "r²SCAN", "program": "dft", "energy_above_hull_meV_per_atom": 0}, "notes_on_the_results": {"notes": ["By their coarse meshes of k-points, the list's energies can be several meV off.", "Spins are opposed in all of the Ru–Ru pairs at 4.60 Å and in half at 5.61 Å. The spins form alternating (110) layers, 3.3 Å apart.", "This is the lowest state found from six collinear starts. The list's distances and energies, per Ru, are from rougher runs with fewer k-points, on the structure relaxed from parallel spins. With the full k-points, and relaxed only where that promised a gain, this state lies 1.2 meV per Ru below parallel spins. Relaxing this order promised next to no gain, so its structure is the one to which the parallel start relaxed. The list leaves out the state without moments, which lies at +1069.", "Without a U, the gap in r²SCAN of a compound with moments on an open d shell can be several times too narrow.", "The ground state leaves out spin–orbit coupling, which is strong on Ru, and can change or remove the moments, and with them the order and any gap."]}}